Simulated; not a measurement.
{"formula": "PbS", "space_group": "Fm-3m", "property": "lattice thermal conductivity", "of": {"temperature_K": 600}, "method": {"name": "the phonons' Boltzmann equation with three-phonon, four-phonon and isotope scattering, and wave-like tunnelling between branches, on forces from r²SCAN+rVV10", "program": "The DFT code, phono3py 4.13 and FourPhonon 1.3, with our own scripts for the force constants", "known_error": "In our tests near 300 K, some in PBEsol, crystals that were too anharmonic for this method or had imaginary modes came out at 0.3 to 4 times the measured value."}, "notes": ["Wavevectors q are in the reciprocal axes of the conventional cell.", "The vibrations are calculated without spin–orbit coupling, which can shift them with such heavy atoms.", "The remaining notes are on the crystal's structure and ground state.", "The ground state's two gaps alone don't show whether spin–orbit coupling has inverted the bands.", "Without spin–orbit coupling, the gap in r²SCAN+rVV10 of a compound of Pb, Bi or Po can be far wider than the real one, as it is in PbTe and Bi₂Te₃.", "With spin–orbit coupling a gap in r²SCAN+rVV10 is usually too narrow, unless the bands are inverted, so it needn't be nearer the real one than the gap without."], "caution": "Some of these results are doubtful; see the notes after them.", "values": {"conductivity_W_per_m_K": null}, "structure": {"cell": {"a": 5.941}, "sites": [["Pb", "4a", 0, 0, 0], ["S", "4b", 0.5, 0.5, 0.5]], "relaxed_in": "r²SCAN+rVV10", "starting_structure": "a measured one from the Crystallography Open Database"}, "measured": ["The measured thermal conductivity of the lattice is 2.48 W/(m K), at 300 K, by steady-state heat flow, on a piece of natural galena (Popov et al., Condensed Matter and Interphases, 2020).", "Defects scatter too, so a real sample's value tends to lie below a perfect crystal's."], "ground_state": {"method": "r²SCAN+rVV10", "program": "dft", "energy_above_hull_meV_per_atom": 0, "magnetic_order": "none"}, "notes_on_the_results": {"notes": ["The conductivity isn't settled at 600 K, since in displacements as large as thermal motion's the cubic forces are 33.0% of the harmonic ones, and we trust this perturbation theory only up to 30%. The fitted force constants give no imaginary phonon.", "Its phonons' widths are on average 24.6% of their frequencies, counting none as over 100%, where we trust this perturbation theory only up to 8%. Without four-phonon scattering, whose calculated rates are unsure once they are so high, the mean width would be 16.2%. The solution itself came to 0.84 W/(m K), as a mean over directions. That and the figures below may be far off, and count as no values. In our tests, crystals that were too anharmonic mostly came out at 0.4 to 0.9 times their measured conductivities, but CuI at 4 times. The force constants were fitted to the forces in 72 randomly displaced supercells, with Born charges found by perturbation theory with r²SCAN.", "The heat capacity is 1.57 MJ/(m³ K). In displacements as large as classical thermal motion's, the cubic forces are 33% of the harmonic ones. The strongest bonds set that figure, which says little of a loosely held atom. Over all the modes, most of which carry little heat, the phonons' widths are on average 24.6% of their frequencies, and would be 16.2% without four-phonon scattering. Four-phonon collisions make 31% of the scattering of those that carry the heat.", "Half of the heat is carried by phonons below 90 cm⁻¹, and nine tenths below 174, in a spectrum that reaches 241. Half is carried by free paths of over 0.56 nm, in modes that hold 26% of the heat capacity. Half is carried by phonons that are faster than 2.8 km/s, and half by those that live longer than 0.35 ps. These medians follow whichever modes still carry the heat, so more scattering can raise them.", "By frequency, in steps of 20 cm⁻¹ from zero, the shares of the heat are 10, 17, 10, 9, 6, 10, 13, 9, 8 and 4%, with 4% above 200. By branch, counted from the lowest at each wavevector, they are 18, 12, 22, 20, 19 and 10%.", "These are the 8 modes with the largest shares of the heat on this mesh of 9,261 wavevectors, each with its number of equivalent wavevectors, its frequency, speed and lifetime, and their joint share: branch 3 at q = (1/21, 1/21, 1/21), ×8, 15 cm⁻¹, 3.3 km/s, 7.7 ps, 1.7%; branch 2 at q = (2/21, 0, 0), ×6, 8 cm⁻¹, 1.4 km/s, 36 ps, 1.0%; branch 1 at q = (2/21, 0, 0), ×6, 8 cm⁻¹, 1.4 km/s, 36 ps, 1.0%; branch 1 at q = (2/21, 2/21, 0), ×12, 11 cm⁻¹, 1.4 km/s, 22 ps, 1.0%; branch 2 at q = (1/7, 1/21, 1/21), ×24, 16 cm⁻¹, 2.0 km/s, 6.0 ps, 1.0%; branch 1 at q = (5/21, 1/7, 1/21), ×48, 23 cm⁻¹, 1.5 km/s, 5.3 ps, 0.9%; branch 1 at q = (1/7, 1/21, 1/21), ×24, 15 cm⁻¹, 1.8 km/s, 6.8 ps, 0.9%; branch 3 at q = (1/7, 1/21, 1/21), ×24, 33 cm⁻¹, 3.6 km/s, 1.5 ps, 0.9%. The modes nearest Γ also stand for the longer waves that the mesh misses, so their shares, and those of the lowest frequencies, depend on the mesh. The four-phonon rates are sampled at random, so the lifetime and share of a mode that is scattered mostly that way can be far off.", "It would be 41% higher without four-phonon scattering, the same with one isotope of each element, and 3% lower by relaxation times, which treat every collision as resisting the flow. Tunnelling between modes gives 26% of it, or 0.22 W/(m K), which is left out of the shares of the heat above. Tunnelling isn't calculated again for any figure in grains, with one isotope or without four-phonon scattering. Our own correction for the longest sound waves, which phono3py's mesh samples poorly, gives 2% of the conductivity. In grains of 100 nm, whose walls scatter every phonon, it is 0.82 W/(m K), or 98% as much.", "At 600 K its phonons are strongly damped. Heat then also shifts their frequencies, which is left out, and can change the value by a third or more.", "A separate calculation of its harmonic spectrum, by frozen waves, found no imaginary mode at its own wavevectors."]}, "run_times": {"this_property": ["Drawing of randomly displaced supercells: 1 s on 4 vCPUs (AMD EPYC).", "r²SCAN+rVV10 single point, 76 runs: from 15 s (18 atoms, 32 k-points) to 62 s (22 atoms, 36 k-points) on 16 vCPUs, summing to 39 min.", "r²SCAN DFPT permittivity and Born charges with their ground state (2 atoms, 9×9×9 k-mesh, 12×12×12 k-mesh for the field's response in a reduced basis): 71 s on 4 vCPUs (Intel Xeon).", "phono3py and FourPhonon, phonon Boltzmann transport with three-phonon scattering and randomly sampled four-phonon processes, after a fit of force constants to given forces (2 atoms, 9,261 three-phonon q-points): 85 s on 16 vCPUs (AMD EPYC).", "Together these used 11 vCPU-hours."]}}